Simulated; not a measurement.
{"formula": "La3NSe3", "space_group": "P2_1/c", "property": "Bader charges", "method": {"name": "r²SCAN+rVV10, with Bader's analysis of the density", "program": "our DFT code", "known_error": "In our tests on over 100 crystals, our DFT code's and VASP's mean charges of an element differed by 0.01 e in the median, and by about 0.3 e at most, in perchlorates, where our DFT code's match a calculation with all the electrons."}, "notes": ["Sites are numbered by element in the order of the structure's list, and are given only where an element's atoms differ by 0.05 e or more.", "A Bader charge is not an oxidation state: in a salt it's usually smaller, and in an alloy it also counts how the atoms share the space.", "Our own script averages the atoms' charges, and gives any maximum of the density on a bond between two like atoms of a non-metal or metalloid to those atoms.", "The remaining notes are on the crystal's structure and ground state.", "The gap in r²SCAN+rVV10 is typically 20 to 30% too narrow, by our tests."], "caution": "The crystal's structure or ground state is in some doubt; see the notes after the results.", "values": {"mean_charges_e": {"La": 1.85, "N": -1.64, "Se": -1.3}, "charges_of_unlike_sites_e": {"Se1": -1.33, "Se2": -1.3, "Se3": -1.27}, "mean_basin_volumes_Å3": {"La": 22.0, "N": 14.2, "Se": 34.9}}, "structure": {"cell": {"a": 7.591, "b": 13.083, "c": 9.233, "beta": 126.14}, "sites": [["La", "4e", 0.1849, 0.0726, 0.2509], ["La", "4e", 0.1976, 0.0816, 0.6726], ["La", "4e", 0.269, 0.7128, 0.2726], ["N", "4e", 0.0302, 0.571, 0.1503], ["Se", "4e", 0.2207, 0.2105, 0.9718], ["Se", "4e", 0.2972, 0.5985, 0.5821], ["Se", "4e", 0.332, 0.6089, 0.0131]], "relaxed_in": "r²SCAN+rVV10", "starting_structure": "a calculated one from the Alexandria database"}, "ground_state": {"method": "r²SCAN+rVV10", "program": "our DFT code", "energy_above_hull_meV_per_atom": 23, "magnetic_order": "none"}, "notes_on_the_results": {"notes": ["The remaining notes are on the crystal's structure and ground state.", "The crystal lies 23 meV per atom above another structure of this formula, one built by analogy with a form of Pr₃NSe₃, in space group Pnma."]}, "run_times": {"this_property": ["Our DFT code, r²SCAN+rVV10 single point with Bader charges (28 atoms, 63 k-points): 23 s on 16 vCPUs (AMD EPYC)."]}}